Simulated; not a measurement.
{"formula": "Ba3Zn3Bi", "space_group": "P6_3/m", "property": "orbital make-up of the electronic states", "method": {"name": "r²SCAN, with Löwdin's projections of the states", "program": "our DFT code", "known_error": "In our tests on 61 crystals, our DFT code and VASP agreed within 0.05 eV on a centre and 1 point on a share nine times in ten, but another choice of orbitals often changes a share by 10 to 60% of itself, and typically moves a centre by 0.1 eV, or by 0.3 for an early metal's d and 0.7 for a metal's p."}, "notes": ["Our DFT code projects the states on free atoms' orbitals, made orthogonal by Löwdin's method, and our own script averages over energy, so counts and shares are approximate.", "A shell's centre is the mean energy of the middle 80% of its filled states, over all its element's atoms, and its marks are the means around their 10% and 90% points. Its count includes its share of the bonds, so a formally empty shell has one too.", "In our tests against measurement (in arXiv:1505.05245 and arXiv:2007.11150), r²SCAN put the d states of Zn and Cd 1.6 to 3.2 eV too high.", "Energies are from the Fermi level, and states are counted down to −17 eV. A shell may have gaps between its marks, so its centre is a mean and needn't be a level. Weight in a distant band can pull a mark far out, and the centre too.", "Densities of states are of both spins, and are converged to about 5%, except beside narrow peaks and in dips. Those at the Fermi level are averaged over about 0.1 eV, so beside a steep edge they take in its tail.", "The rest of the states lies in shells that aren't named, such as most elements' outer s, or in no orbital, as between the atoms. Most metals' empty p shells aren't projected on, so their neighbours' counts and shares take in part of that weight.", "The empty d shell of Ba is projected on for the shares, and not for the counts.", "The d shell of Ba is wide enough to take in part of the neighbours' states, so its weight at the Fermi level can be too high.", "These states are calculated without spin–orbit coupling, which would split Ba 5p and Bi 6p."], "values": {"filled_shells": {"Ba 5p": {"electrons_per_atom": 6.0, "centre_eV": -14.39, "lower_mark_eV": -14.6, "upper_mark_eV": -14.3}, "Zn 3d": {"electrons_per_atom": 10.0, "centre_eV": -7.41, "lower_mark_eV": -7.9, "upper_mark_eV": -7.0}, "Bi 6s": {"electrons_per_atom": 1.9, "centre_eV": -10.2, "lower_mark_eV": -10.5, "upper_mark_eV": -10.0}, "Bi 6p": {"electrons_per_atom": 4.9, "centre_eV": -1.71, "lower_mark_eV": -2.3, "upper_mark_eV": -0.8}}, "states_at_the_fermi_level_per_eV_per_atom": 0.44, "mean_states_per_eV_per_atom_in_ranges_from_the_fermi_level": {"−1.5 to 0 eV": 0.42, "−0.3 to 0 eV": 0.38, "0 to 0.3 eV": 0.77, "0 to 1.5 eV": 0.81}, "shares_at_the_fermi_level_percent": {"Ba 5d": 57, "Bi 6p": 4, "Bi 6s": 1, "the rest": 38}, "states_at_the_fermi_level_per_eV_per_atom_of_its_element": {"Ba 5d": 0.58, "Zn 3d": 0.004, "Bi 6s": 0.016, "Bi 6p": 0.13}}, "structure": {"cell": {"a": 10.95, "c": 4.706}, "sites": [["Ba", "6h", 0.4082, 0.0998, 0.25], ["Zn", "6h", 0.0274, 0.877, 0.25], ["Bi", "2c", "1/3", "2/3", 0.25]], "relaxed_in": "r²SCAN", "starting_structure": "a calculated one from the Alexandria database"}, "ground_state": {"method": "r²SCAN", "program": "our DFT code", "energy_above_hull_meV_per_atom": 86, "magnetic_order": "none"}, "notes_on_the_results": {"notes": ["Within 1.5 eV of the Fermi level the density of states, per eV and atom and averaged over about 0.1 eV, is highest (1.26) at +0.95 eV. It stays above half of that from +0.58 to +1.28 eV. Within 1.5 eV of the Fermi level it is lowest (0.18) at −1.10 eV."]}, "run_times": {"this_property": ["Our DFT code, r²SCAN single point with density of states, 2 runs (14 atoms, 128 k-points, 686-point k-mesh for the density of states): 20 to 26 s each on 16 vCPUs (AMD EPYC).", "Of these, the runs added for the analysis of the shells (methods run: r²SCAN) used 5.3 vCPU-minutes.", "Of these, the runs added for the analysis of the Fermi level (methods run: r²SCAN) used 6.9 vCPU-minutes.", "A calculation may also rest on runs that weren't added for it."]}}